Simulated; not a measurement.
{"formula": "Co5ZnAl4", "space_group": "P4/mmm", "property": "orbital make-up of the electronic states", "method": {"name": "r²SCAN, with Löwdin's projections of the states", "program": "our DFT code", "known_error": "In our tests on 61 crystals, our DFT code and VASP agreed within 0.05 eV on a centre and 1 point on a share nine times in ten, but another choice of orbitals often changes a share by 10 to 60% of itself, and typically moves a centre by 0.1 eV, or by 0.3 for an early metal's d and 0.7 for a metal's p."}, "notes": ["Our DFT code projects the states on free atoms' orbitals, made orthogonal by Löwdin's method, and our own script averages over energy, so counts and shares are approximate.", "A shell's centre is the mean energy of the middle 80% of its filled states, over all its element's atoms, and its marks are the means around their 10% and 90% points. Its count includes its share of the bonds, so a formally empty shell has one too.", "In our tests against measurement (in arXiv:1505.05245 and arXiv:2007.11150), r²SCAN put the d states of Zn and Cd 1.6 to 3.2 eV too high.", "Energies are from the Fermi level, and states are counted down to −12 eV, or −17 for Zn 3d and Al 3p. A shell may have gaps between its marks, so its centre is a mean and needn't be a level. Weight in a distant band can pull a mark far out, and the centre too.", "Densities of states are of both spins, and are converged to about 5%, except beside narrow peaks and in dips. Those at the Fermi level are averaged over about 0.1 eV, so beside a steep edge they take in its tail.", "The rest of the states lies in shells that aren't named, such as most elements' outer s, or in no orbital, as between the atoms. Most metals' empty p shells aren't projected on, so their neighbours' counts and shares take in part of that weight.", "The remaining notes are on the crystal's structure and ground state.", "r²SCAN puts the magnetic metals Cr, Fe and Co too low in energy beside many of their compounds, so one that has been made can seem unstable, most of all where that element is among its competing phases."], "caution": "The crystal's structure or ground state is in some doubt; see the notes after the results.", "structure": {"cell": {"a": 2.849, "c": 14.083}, "sites": [["Co", "1a", 0, 0, 0], ["Co", "2g", 0, 0, 0.1989], ["Co", "2g", 0, 0, 0.3976], ["Zn", "1d", 0.5, 0.5, 0.5], ["Al", "2h", 0.5, 0.5, 0.1001], ["Al", "2h", 0.5, 0.5, 0.3008]], "relaxed_in": "r²SCAN", "starting_structure": "a calculated one from the Alexandria database"}, "values": {"filled_shells": {"Co 3d": {"electrons_per_atom": 8.1, "centre_eV": -1.81, "lower_mark_eV": -3.8, "upper_mark_eV": -0.7}, "Zn 3d": {"electrons_per_atom": 9.9, "centre_eV": -7.15, "lower_mark_eV": -7.6, "upper_mark_eV": -6.4}, "Al 3p": {"electrons_per_atom": 2.4, "centre_eV": -4.27, "lower_mark_eV": -8.2, "upper_mark_eV": -1.4}}, "states_at_the_fermi_level_per_eV_per_atom": 0.26, "mean_states_per_eV_per_atom_in_ranges_from_the_fermi_level": {"−1.5 to 0 eV": 1.34, "−0.3 to 0 eV": 0.32, "0 to 0.3 eV": 0.23, "0 to 1.5 eV": 0.43}, "shares_at_the_fermi_level_percent": {"Co 3d": 73, "Al 3p": 13, "Zn 3d": 1, "the rest": 13}, "states_at_the_fermi_level_per_eV_per_atom_of_its_element": {"Co 3d": 0.38, "Zn 3d": 0.023, "Al 3p": 0.086}}, "ground_state": {"method": "r²SCAN", "program": "our DFT code", "energy_above_hull_meV_per_atom": 32, "magnetic_order": "antiferromagnetic"}, "notes_on_the_results": {"notes": ["Within 1.5 eV of the Fermi level the density of states, per eV and atom and averaged over about 0.1 eV, is highest (2.16) at −1.20 eV. It stays above half of that from −2.03 to −0.58 eV, which reaches beyond those 1.5 eV. Within 1.5 eV of the Fermi level it is lowest (0.22) at +0.20 eV.", "The remaining notes are on the crystal's structure and ground state.", "DFT often gives a metal weak moments that the real one lacks, so this one's may not be real.", "In its magnetic order, a distortion strains the crystal by up to 1.3%, which is averaged out in the structure that is given."]}, "run_times": {"this_property": ["Our DFT code, r²SCAN single point with density of states (20 atoms, 588 k-points, 3,312-point k-mesh for the density of states, spin-polarised): 5.0 min on 16 vCPUs (AMD EPYC)."]}}